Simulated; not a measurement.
{"series": "dissociative adsorption, as the face changes (reaction: Si₂H₆(g) → Si₂H₅* + H*; crystal: Si; cover of the other sites: H)", "what_changes": "the face", "about": "These values are gathered from the members' own records, and the series may have further members that aren't given here. A pair of members is compared in the methods that have both. The methods disagree on it if two put it in opposite orders, each by more than any stated margin, and it's otherwise too close to tell if one is within that margin. Signs are counted likewise. A percentage is null where the mean size is within the margin. Agreement between methods doesn't show that they're right.", "quantities": [{"quantity": "the barrier from the lowest earlier minimum on the surface to the saddle, in eV", "methods_and_checks": [{"for": ["(001)-2×1 with rebonded SB steps, at two neighbouring rebonded atoms at a step's foot (bare Si and bare Si)", "(001)-2×1 with unrebonded SB steps, at two neighbouring atoms of a step's edge (bare Si and bare Si)", "(111), at two neighbouring top atoms (bare Si and bare Si)"], "about": "Plane-wave PAW DFT on slabs in the DFT code, with no zero-point terms. A learned potential proposed the structures, r²SCAN+rVV10 converged them, and any other method is a single point on those. This sort of step missed our check against measurements. Against 3 measured activation energies of hydrides' and HCl's sticking on Si(001) and Ge(001), with zero-point terms added and the lowest of our mechanisms for each, r²SCAN+rVV10 was off by 0.33 eV on average (98% of their mean size), and too low in each. On the same structures the error was 0.26 eV (77%) in HSE06-D3(BJ), 0.21 eV (62%) in rev-vdW-DF2, 0.19 eV (57%) in RPBE. An apparent activation energy of sticking is only a rough measure of the saddle's energy from the gas. RPBE has no dispersion term, so can put a state that dispersion binds, as it does a large adsorbed molecule, far too high. The methods' agreement is therefore also counted without it."}, {"for": ["(001)-2×1, at the two atoms of one dimer (bare Si and bare Si)", "(110), at two bonded surface atoms (bare Si and bare Si)"], "about": "Plane-wave PAW DFT on slabs in the DFT code, with no zero-point terms. A learned potential proposed the structures, r²SCAN+rVV10 converged them, and any other method is a single point on those. This sort of step missed our check against measurements. Against 3 measured activation energies of hydrides' and HCl's sticking on Si(001) and Ge(001), with zero-point terms added and the lowest of our mechanisms for each, r²SCAN+rVV10 was off by 0.33 eV on average (98% of their mean size), and too low in each. On the same structures the error was 0.26 eV (77%) in HSE06-D3(BJ), 0.21 eV (62%) in rev-vdW-DF2, 0.19 eV (57%) in RPBE. An apparent activation energy of sticking is only a rough measure of the saddle's energy from the gas. RPBE has no dispersion term, so can put a state that dispersion binds, as it does a large adsorbed molecule, far too high. The methods' agreement is therefore also counted without it. A value “on a cluster” is a hybrid's on the slab, corrected to the named method on a cluster that is cut from it, and so isn't independent of that hybrid's."}], "members": [{"member": "(001)-2×1 with rebonded SB steps, at two neighbouring rebonded atoms at a step's foot (bare Si and bare Si)", "r²SCAN+rVV10": 0.08, "HSE06-D3(BJ)": 0.06, "rev-vdW-DF2": -0.06, "RPBE": 0.02}, {"member": "(001)-2×1 with unrebonded SB steps, at two neighbouring atoms of a step's edge (bare Si and bare Si)", "note": "Its own record lists a doubt.", "r²SCAN+rVV10": 0.2, "HSE06-D3(BJ)": 0.18, "rev-vdW-DF2": 0.05, "RPBE": 0.22}, {"member": "(001)-2×1, at the two atoms of one dimer (bare Si and bare Si)", "r²SCAN+rVV10": 0.14, "CCSD(T) on a cluster": 0.25, "HSE06-D3(BJ)": 0.16, "rev-vdW-DF2": 0.19, "RPBE": 0.17, "ωB97M-V on a cluster": 0.27}, {"member": "(110), at two bonded surface atoms (bare Si and bare Si)", "r²SCAN+rVV10": 0.3, "CCSD(T) on a cluster": 0.4, "HSE06-D3(BJ)": 0.29, "rev-vdW-DF2": 0.35, "RPBE": 0.29, "ωB97M-V on a cluster": 0.41}, {"member": "(111), at two neighbouring top atoms (bare Si and bare Si)", "note": "Its own record lists a doubt. Its saddle is very loose, or another motion's.", "r²SCAN+rVV10": 0.07, "HSE06-D3(BJ)": 0.07, "rev-vdW-DF2": 0.07, "RPBE": 0.11}], "agreement": {"margin": 0.03, "all methods but RPBE and CCSD(T) on a cluster and ωB97M-V on a cluster": {"on_each_member's_sign": {"agree": 4, "disagree": 1}, "on_each_pair's_order": {"agree": 7, "disagree": 1, "too_close_to_tell": 2}}, "all methods": {"on_each_member's_sign": {"agree": 4, "disagree": 1}, "on_each_pair's_order": {"agree": 7, "disagree": 1, "too_close_to_tell": 2}}, "HSE06-D3(BJ) against r²SCAN+rVV10": {"on_each_member's_sign": {"agree": 5, "disagree": 0}, "on_each_pair's_order": {"agree": 8, "disagree": 0, "too_close_to_tell": 2}, "mean_difference": -0.006, "mean_absolute_difference_as_percent_of_the_mean_size": 8.9, "mean_absolute_difference_in_changes_between_members_as_percent_of_their_mean_size": 17.2}, "rev-vdW-DF2 against r²SCAN+rVV10": {"on_each_member's_sign": {"agree": 4, "disagree": 1}, "on_each_pair's_order": {"agree": 7, "disagree": 1, "too_close_to_tell": 2}, "mean_difference": -0.038, "mean_absolute_difference_as_percent_of_the_mean_size": 49.4, "mean_absolute_difference_in_changes_between_members_as_percent_of_their_mean_size": 101.7}, "RPBE against r²SCAN+rVV10": {"on_each_member's_sign": {"agree": 4, "disagree": 0, "too_close_to_tell": 1}, "on_each_pair's_order": {"agree": 9, "disagree": 0, "too_close_to_tell": 1}, "mean_difference": 0.004, "mean_absolute_difference_as_percent_of_the_mean_size": 20.3, "mean_absolute_difference_in_changes_between_members_as_percent_of_their_mean_size": 41.4}, "CCSD(T) on a cluster against r²SCAN+rVV10": {"on_each_member's_sign": {"agree": 2, "disagree": 0}, "on_each_pair's_order": {"agree": 1, "disagree": 0}, "mean_difference": 0.105, "mean_absolute_difference_as_percent_of_the_mean_size": 47.7, "mean_absolute_difference_in_changes_between_members_as_percent_of_their_mean_size": 6.2}, "ωB97M-V on a cluster against r²SCAN+rVV10": {"on_each_member's_sign": {"agree": 2, "disagree": 0}, "on_each_pair's_order": {"agree": 1, "disagree": 0}, "mean_difference": 0.12, "mean_absolute_difference_as_percent_of_the_mean_size": 54.5, "mean_absolute_difference_in_changes_between_members_as_percent_of_their_mean_size": 12.5}}}, {"quantity": "the largest rise on the whole way from the reactants to the products, any desorption included, in eV", "methods_and_checks": [{"for": ["(001)-2×1 with rebonded SB steps, at two neighbouring rebonded atoms at a step's foot (bare Si and bare Si)", "(001)-2×1 with unrebonded SB steps, at two neighbouring atoms of a step's edge (bare Si and bare Si)", "(111), at two neighbouring top atoms (bare Si and bare Si)"], "about": "Plane-wave PAW DFT on slabs in the DFT code, with no zero-point terms. A learned potential proposed the structures, r²SCAN+rVV10 converged them, and any other method is a single point on those. This sort of step missed our check against measurements. Against 3 measured activation energies of hydrides' and HCl's sticking on Si(001) and Ge(001), with zero-point terms added and the lowest of our mechanisms for each, r²SCAN+rVV10 was off by 0.33 eV on average (98% of their mean size), and too low in each. On the same structures the error was 0.26 eV (77%) in HSE06-D3(BJ), 0.21 eV (62%) in rev-vdW-DF2, 0.19 eV (57%) in RPBE. An apparent activation energy of sticking is only a rough measure of the saddle's energy from the gas. RPBE has no dispersion term, so can put a state that dispersion binds, as it does a large adsorbed molecule, far too high. The methods' agreement is therefore also counted without it."}, {"for": ["(001)-2×1, at the two atoms of one dimer (bare Si and bare Si)", "(110), at two bonded surface atoms (bare Si and bare Si)"], "about": "Plane-wave PAW DFT on slabs in the DFT code, with no zero-point terms. A learned potential proposed the structures, r²SCAN+rVV10 converged them, and any other method is a single point on those. This sort of step missed our check against measurements. Against 3 measured activation energies of hydrides' and HCl's sticking on Si(001) and Ge(001), with zero-point terms added and the lowest of our mechanisms for each, r²SCAN+rVV10 was off by 0.33 eV on average (98% of their mean size), and too low in each. On the same structures the error was 0.26 eV (77%) in HSE06-D3(BJ), 0.21 eV (62%) in rev-vdW-DF2, 0.19 eV (57%) in RPBE. An apparent activation energy of sticking is only a rough measure of the saddle's energy from the gas. RPBE has no dispersion term, so can put a state that dispersion binds, as it does a large adsorbed molecule, far too high. The methods' agreement is therefore also counted without it. A value “on a cluster” is a hybrid's on the slab, corrected to the named method on a cluster that is cut from it, and so isn't independent of that hybrid's."}], "members": [{"member": "(001)-2×1 with rebonded SB steps, at two neighbouring rebonded atoms at a step's foot (bare Si and bare Si)", "r²SCAN+rVV10": 0.08, "HSE06-D3(BJ)": 0.06, "rev-vdW-DF2": 0.0, "RPBE": 0.25}, {"member": "(001)-2×1 with unrebonded SB steps, at two neighbouring atoms of a step's edge (bare Si and bare Si)", "note": "Its own record lists a doubt.", "r²SCAN+rVV10": 0.2, "HSE06-D3(BJ)": 0.18, "rev-vdW-DF2": 0.05, "RPBE": 0.65}, {"member": "(001)-2×1, at the two atoms of one dimer (bare Si and bare Si)", "r²SCAN+rVV10": 0.14, "CCSD(T) on a cluster": 0.25, "HSE06-D3(BJ)": 0.16, "rev-vdW-DF2": 0.19, "RPBE": 0.31, "ωB97M-V on a cluster": 0.27}, {"member": "(110), at two bonded surface atoms (bare Si and bare Si)", "r²SCAN+rVV10": 0.3, "CCSD(T) on a cluster": 0.4, "HSE06-D3(BJ)": 0.29, "rev-vdW-DF2": 0.35, "RPBE": 0.47, "ωB97M-V on a cluster": 0.41}, {"member": "(111), at two neighbouring top atoms (bare Si and bare Si)", "note": "Its own record lists a doubt. Its saddle is very loose, or another motion's.", "r²SCAN+rVV10": 0.07, "HSE06-D3(BJ)": 0.07, "rev-vdW-DF2": 0.07, "RPBE": 0.2}], "agreement": {"margin": 0.03, "all methods but RPBE and CCSD(T) on a cluster and ωB97M-V on a cluster": {"on_each_member's_sign": {"agree": 4, "disagree": 0, "too_close_to_tell": 1}, "on_each_pair's_order": {"agree": 7, "disagree": 1, "too_close_to_tell": 2}}, "all methods": {"on_each_member's_sign": {"agree": 4, "disagree": 0, "too_close_to_tell": 1}, "on_each_pair's_order": {"agree": 6, "disagree": 3, "too_close_to_tell": 1}}, "HSE06-D3(BJ) against r²SCAN+rVV10": {"on_each_member's_sign": {"agree": 5, "disagree": 0}, "on_each_pair's_order": {"agree": 8, "disagree": 0, "too_close_to_tell": 2}, "mean_difference": -0.006, "mean_absolute_difference_as_percent_of_the_mean_size": 8.9, "mean_absolute_difference_in_changes_between_members_as_percent_of_their_mean_size": 17.2}, "rev-vdW-DF2 against r²SCAN+rVV10": {"on_each_member's_sign": {"agree": 4, "disagree": 0, "too_close_to_tell": 1}, "on_each_pair's_order": {"agree": 7, "disagree": 1, "too_close_to_tell": 2}, "mean_difference": -0.026, "mean_absolute_difference_as_percent_of_the_mean_size": 41.8, "mean_absolute_difference_in_changes_between_members_as_percent_of_their_mean_size": 91.4}, "RPBE against r²SCAN+rVV10": {"on_each_member's_sign": {"agree": 5, "disagree": 0}, "on_each_pair's_order": {"agree": 8, "disagree": 1, "too_close_to_tell": 1}, "mean_difference": 0.218, "mean_absolute_difference_as_percent_of_the_mean_size": 138.0, "mean_absolute_difference_in_changes_between_members_as_percent_of_their_mean_size": 110.3}, "CCSD(T) on a cluster against r²SCAN+rVV10": {"on_each_member's_sign": {"agree": 2, "disagree": 0}, "on_each_pair's_order": {"agree": 1, "disagree": 0}, "mean_difference": 0.105, "mean_absolute_difference_as_percent_of_the_mean_size": 47.7, "mean_absolute_difference_in_changes_between_members_as_percent_of_their_mean_size": 6.2}, "ωB97M-V on a cluster against r²SCAN+rVV10": {"on_each_member's_sign": {"agree": 2, "disagree": 0}, "on_each_pair's_order": {"agree": 1, "disagree": 0}, "mean_difference": 0.12, "mean_absolute_difference_as_percent_of_the_mean_size": 54.5, "mean_absolute_difference_in_changes_between_members_as_percent_of_their_mean_size": 12.5}}}, {"quantity": "the saddle's energy from the gas, in eV", "methods_and_checks": [{"for": ["(001)-2×1 with rebonded SB steps, at two neighbouring rebonded atoms at a step's foot (bare Si and bare Si)", "(001)-2×1 with unrebonded SB steps, at two neighbouring atoms of a step's edge (bare Si and bare Si)", "(111), at two neighbouring top atoms (bare Si and bare Si)"], "about": "Plane-wave PAW DFT on slabs in the DFT code, with no zero-point terms. A learned potential proposed the structures, r²SCAN+rVV10 converged them, and any other method is a single point on those. This sort of step missed our check against measurements. Against 3 measured activation energies of hydrides' and HCl's sticking on Si(001) and Ge(001), with zero-point terms added and the lowest of our mechanisms for each, r²SCAN+rVV10 was off by 0.33 eV on average (98% of their mean size), and too low in each. On the same structures the error was 0.26 eV (77%) in HSE06-D3(BJ), 0.21 eV (62%) in rev-vdW-DF2, 0.19 eV (57%) in RPBE. An apparent activation energy of sticking is only a rough measure of the saddle's energy from the gas. RPBE has no dispersion term, so can put a state that dispersion binds, as it does a large adsorbed molecule, far too high. The methods' agreement is therefore also counted without it."}, {"for": ["(001)-2×1, at the two atoms of one dimer (bare Si and bare Si)", "(110), at two bonded surface atoms (bare Si and bare Si)"], "about": "Plane-wave PAW DFT on slabs in the DFT code, with no zero-point terms. A learned potential proposed the structures, r²SCAN+rVV10 converged them, and any other method is a single point on those. This sort of step missed our check against measurements. Against 3 measured activation energies of hydrides' and HCl's sticking on Si(001) and Ge(001), with zero-point terms added and the lowest of our mechanisms for each, r²SCAN+rVV10 was off by 0.33 eV on average (98% of their mean size), and too low in each. On the same structures the error was 0.26 eV (77%) in HSE06-D3(BJ), 0.21 eV (62%) in rev-vdW-DF2, 0.19 eV (57%) in RPBE. An apparent activation energy of sticking is only a rough measure of the saddle's energy from the gas. RPBE has no dispersion term, so can put a state that dispersion binds, as it does a large adsorbed molecule, far too high. The methods' agreement is therefore also counted without it. A value “on a cluster” is a hybrid's on the slab, corrected to the named method on a cluster that is cut from it, and so isn't independent of that hybrid's."}], "members": [{"member": "(001)-2×1 with rebonded SB steps, at two neighbouring rebonded atoms at a step's foot (bare Si and bare Si)", "r²SCAN+rVV10": -0.32, "HSE06-D3(BJ)": -0.56, "rev-vdW-DF2": -0.52, "RPBE": 0.25}, {"member": "(001)-2×1 with unrebonded SB steps, at two neighbouring atoms of a step's edge (bare Si and bare Si)", "note": "Its own record lists a doubt.", "r²SCAN+rVV10": -0.18, "HSE06-D3(BJ)": -0.43, "rev-vdW-DF2": -0.34, "RPBE": 0.65}, {"member": "(001)-2×1, at the two atoms of one dimer (bare Si and bare Si)", "r²SCAN+rVV10": -0.32, "CCSD(T) on a cluster": -0.2, "HSE06-D3(BJ)": -0.49, "rev-vdW-DF2": -0.23, "RPBE": 0.31, "ωB97M-V on a cluster": -0.3}, {"member": "(110), at two bonded surface atoms (bare Si and bare Si)", "r²SCAN+rVV10": -0.21, "CCSD(T) on a cluster": -0.11, "HSE06-D3(BJ)": -0.37, "rev-vdW-DF2": -0.13, "RPBE": 0.47, "ωB97M-V on a cluster": -0.16}, {"member": "(111), at two neighbouring top atoms (bare Si and bare Si)", "note": "Its own record lists a doubt. Its saddle is very loose, or another motion's.", "r²SCAN+rVV10": -0.21, "HSE06-D3(BJ)": -0.38, "rev-vdW-DF2": -0.46, "RPBE": 0.2}], "agreement": {"margin": 0.03, "all methods but RPBE and CCSD(T) on a cluster and ωB97M-V on a cluster": {"on_each_member's_sign": {"agree": 5, "disagree": 0}, "on_each_pair's_order": {"agree": 4, "disagree": 3, "too_close_to_tell": 3}}, "all methods": {"on_each_member's_sign": {"agree": 0, "disagree": 5}, "on_each_pair's_order": {"agree": 3, "disagree": 5, "too_close_to_tell": 2}}, "HSE06-D3(BJ) against r²SCAN+rVV10": {"on_each_member's_sign": {"agree": 5, "disagree": 0}, "on_each_pair's_order": {"agree": 6, "disagree": 0, "too_close_to_tell": 4}, "mean_difference": -0.198, "mean_absolute_difference_as_percent_of_the_mean_size": 79.8, "mean_absolute_difference_in_changes_between_members_as_percent_of_their_mean_size": 64.1}, "rev-vdW-DF2 against r²SCAN+rVV10": {"on_each_member's_sign": {"agree": 5, "disagree": 0}, "on_each_pair's_order": {"agree": 4, "disagree": 2, "too_close_to_tell": 4}, "mean_difference": -0.088, "mean_absolute_difference_as_percent_of_the_mean_size": 62.9, "mean_absolute_difference_in_changes_between_members_as_percent_of_their_mean_size": 246.2}, "RPBE against r²SCAN+rVV10": {"on_each_member's_sign": {"agree": 0, "disagree": 5}, "on_each_pair's_order": {"agree": 4, "disagree": 2, "too_close_to_tell": 4}, "mean_difference": 0.624, "mean_absolute_difference_as_percent_of_the_mean_size": 251.6, "mean_absolute_difference_in_changes_between_members_as_percent_of_their_mean_size": 243.6}, "CCSD(T) on a cluster against r²SCAN+rVV10": {"on_each_member's_sign": {"agree": 2, "disagree": 0}, "on_each_pair's_order": {"agree": 1, "disagree": 0}, "mean_difference": 0.11, "mean_absolute_difference_as_percent_of_the_mean_size": 41.5, "mean_absolute_difference_in_changes_between_members_as_percent_of_their_mean_size": 18.2}, "ωB97M-V on a cluster against r²SCAN+rVV10": {"on_each_member's_sign": {"agree": 2, "disagree": 0}, "on_each_pair's_order": {"agree": 1, "disagree": 0}, "mean_difference": 0.035, "mean_absolute_difference_as_percent_of_the_mean_size": 13.2, "mean_absolute_difference_in_changes_between_members_as_percent_of_their_mean_size": 27.3}}}, {"quantity": "the adsorption energy, in eV", "methods_and_checks": [{"for": ["(001)-2×1 with rebonded SB steps, at two neighbouring rebonded atoms at a step's foot (bare Si and bare Si)", "(001)-2×1 with unrebonded SB steps, at two neighbouring atoms of a step's edge (bare Si and bare Si)", "(111), at two neighbouring top atoms (bare Si and bare Si)"], "about": "Plane-wave PAW DFT on slabs in the DFT code, with no zero-point terms. A learned potential proposed the structures, r²SCAN+rVV10 converged them, and any other method is a single point on those. This sort of step missed our check against measurements. Against 3 measured activation energies of hydrides' and HCl's sticking on Si(001) and Ge(001), with zero-point terms added and the lowest of our mechanisms for each, r²SCAN+rVV10 was off by 0.33 eV on average (98% of their mean size), and too low in each. On the same structures the error was 0.26 eV (77%) in HSE06-D3(BJ), 0.21 eV (62%) in rev-vdW-DF2, 0.19 eV (57%) in RPBE. An apparent activation energy of sticking is only a rough measure of the saddle's energy from the gas. RPBE has no dispersion term, so can put a state that dispersion binds, as it does a large adsorbed molecule, far too high. The methods' agreement is therefore also counted without it."}, {"for": ["(001)-2×1, at the two atoms of one dimer (bare Si and bare Si)", "(110), at two bonded surface atoms (bare Si and bare Si)"], "about": "Plane-wave PAW DFT on slabs in the DFT code, with no zero-point terms. A learned potential proposed the structures, r²SCAN+rVV10 converged them, and any other method is a single point on those. This sort of step missed our check against measurements. Against 3 measured activation energies of hydrides' and HCl's sticking on Si(001) and Ge(001), with zero-point terms added and the lowest of our mechanisms for each, r²SCAN+rVV10 was off by 0.33 eV on average (98% of their mean size), and too low in each. On the same structures the error was 0.26 eV (77%) in HSE06-D3(BJ), 0.21 eV (62%) in rev-vdW-DF2, 0.19 eV (57%) in RPBE. An apparent activation energy of sticking is only a rough measure of the saddle's energy from the gas. RPBE has no dispersion term, so can put a state that dispersion binds, as it does a large adsorbed molecule, far too high. The methods' agreement is therefore also counted without it. A value “on a cluster” is a hybrid's on the slab, corrected to the named method on a cluster that is cut from it, and so isn't independent of that hybrid's."}], "members": [{"member": "(001)-2×1 with rebonded SB steps, at two neighbouring rebonded atoms at a step's foot (bare Si and bare Si)", "r²SCAN+rVV10": -0.4, "HSE06-D3(BJ)": -0.61, "rev-vdW-DF2": -0.46, "RPBE": 0.23}, {"member": "(001)-2×1 with unrebonded SB steps, at two neighbouring atoms of a step's edge (bare Si and bare Si)", "note": "Its own record lists a doubt.", "r²SCAN+rVV10": -0.38, "HSE06-D3(BJ)": -0.61, "rev-vdW-DF2": -0.39, "RPBE": 0.42}, {"member": "(001)-2×1, at the two atoms of one dimer (bare Si and bare Si)", "r²SCAN+rVV10": -0.46, "CCSD(T) on a cluster": -0.45, "HSE06-D3(BJ)": -0.65, "rev-vdW-DF2": -0.43, "RPBE": 0.15, "ωB97M-V on a cluster": -0.57}, {"member": "(110), at two bonded surface atoms (bare Si and bare Si)", "r²SCAN+rVV10": -0.51, "CCSD(T) on a cluster": -0.51, "HSE06-D3(BJ)": -0.65, "rev-vdW-DF2": -0.48, "RPBE": 0.19, "ωB97M-V on a cluster": -0.57}, {"member": "(111), at two neighbouring top atoms (bare Si and bare Si)", "note": "Its own record lists a doubt.", "r²SCAN+rVV10": -0.28, "HSE06-D3(BJ)": -0.45, "rev-vdW-DF2": -0.53, "RPBE": 0.09}], "agreement": {"margin": 0.03, "all methods but RPBE and CCSD(T) on a cluster and ωB97M-V on a cluster": {"on_each_member's_sign": {"agree": 5, "disagree": 0}, "on_each_pair's_order": {"agree": 2, "disagree": 4, "too_close_to_tell": 4}}, "all methods": {"on_each_member's_sign": {"agree": 0, "disagree": 5}, "on_each_pair's_order": {"agree": 2, "disagree": 5, "too_close_to_tell": 3}}, "HSE06-D3(BJ) against r²SCAN+rVV10": {"on_each_member's_sign": {"agree": 5, "disagree": 0}, "on_each_pair's_order": {"agree": 8, "disagree": 0, "too_close_to_tell": 2}, "mean_difference": -0.188, "mean_absolute_difference_as_percent_of_the_mean_size": 46.3, "mean_absolute_difference_in_changes_between_members_as_percent_of_their_mean_size": 40.7}, "rev-vdW-DF2 against r²SCAN+rVV10": {"on_each_member's_sign": {"agree": 5, "disagree": 0}, "on_each_pair's_order": {"agree": 3, "disagree": 4, "too_close_to_tell": 3}, "mean_difference": -0.052, "mean_absolute_difference_as_percent_of_the_mean_size": 18.7, "mean_absolute_difference_in_changes_between_members_as_percent_of_their_mean_size": 120.4}, "RPBE against r²SCAN+rVV10": {"on_each_member's_sign": {"agree": 0, "disagree": 5}, "on_each_pair's_order": {"agree": 4, "disagree": 5, "too_close_to_tell": 1}, "mean_difference": 0.622, "mean_absolute_difference_as_percent_of_the_mean_size": 153.2, "mean_absolute_difference_in_changes_between_members_as_percent_of_their_mean_size": 175.9}, "CCSD(T) on a cluster against r²SCAN+rVV10": {"on_each_member's_sign": {"agree": 2, "disagree": 0}, "on_each_pair's_order": {"agree": 1, "disagree": 0}, "mean_difference": 0.005, "mean_absolute_difference_as_percent_of_the_mean_size": 1.0, "mean_absolute_difference_in_changes_between_members_as_percent_of_their_mean_size": 20.0}, "ωB97M-V on a cluster against r²SCAN+rVV10": {"on_each_member's_sign": {"agree": 2, "disagree": 0}, "on_each_pair's_order": {"agree": 0, "disagree": 0, "too_close_to_tell": 1}, "mean_difference": -0.085, "mean_absolute_difference_as_percent_of_the_mean_size": 17.5, "mean_absolute_difference_in_changes_between_members_as_percent_of_their_mean_size": 100.0}}}, {"quantity": "the reaction energy, in eV", "methods_and_checks": [{"for": ["(001)-2×1 with rebonded SB steps, at two neighbouring rebonded atoms at a step's foot (bare Si and bare Si)", "(001)-2×1 with unrebonded SB steps, at two neighbouring atoms of a step's edge (bare Si and bare Si)", "(111), at two neighbouring top atoms (bare Si and bare Si)"], "about": "Plane-wave PAW DFT on slabs in the DFT code, with no zero-point terms. A learned potential proposed the structures, r²SCAN+rVV10 converged them, and any other method is a single point on those. This sort of step missed our check against measurements. Against 3 measured activation energies of hydrides' and HCl's sticking on Si(001) and Ge(001), with zero-point terms added and the lowest of our mechanisms for each, r²SCAN+rVV10 was off by 0.33 eV on average (98% of their mean size), and too low in each. On the same structures the error was 0.26 eV (77%) in HSE06-D3(BJ), 0.21 eV (62%) in rev-vdW-DF2, 0.19 eV (57%) in RPBE. An apparent activation energy of sticking is only a rough measure of the saddle's energy from the gas. RPBE has no dispersion term, so can put a state that dispersion binds, as it does a large adsorbed molecule, far too high. The methods' agreement is therefore also counted without it."}, {"for": ["(001)-2×1, at the two atoms of one dimer (bare Si and bare Si)", "(110), at two bonded surface atoms (bare Si and bare Si)"], "about": "Plane-wave PAW DFT on slabs in the DFT code, with no zero-point terms. A learned potential proposed the structures, r²SCAN+rVV10 converged them, and any other method is a single point on those. This sort of step missed our check against measurements. Against 3 measured activation energies of hydrides' and HCl's sticking on Si(001) and Ge(001), with zero-point terms added and the lowest of our mechanisms for each, r²SCAN+rVV10 was off by 0.33 eV on average (98% of their mean size), and too low in each. On the same structures the error was 0.26 eV (77%) in HSE06-D3(BJ), 0.21 eV (62%) in rev-vdW-DF2, 0.19 eV (57%) in RPBE. An apparent activation energy of sticking is only a rough measure of the saddle's energy from the gas. RPBE has no dispersion term, so can put a state that dispersion binds, as it does a large adsorbed molecule, far too high. The methods' agreement is therefore also counted without it. A value “on a cluster” is a hybrid's on the slab, corrected to the named method on a cluster that is cut from it, and so isn't independent of that hybrid's."}], "members": [{"member": "(001)-2×1 with rebonded SB steps, at two neighbouring rebonded atoms at a step's foot (bare Si and bare Si)", "r²SCAN+rVV10": -2.65, "HSE06-D3(BJ)": -2.84, "rev-vdW-DF2": -2.64, "RPBE": -2.05}, {"member": "(001)-2×1 with unrebonded SB steps, at two neighbouring atoms of a step's edge (bare Si and bare Si)", "note": "Its own record lists a doubt.", "r²SCAN+rVV10": -2.46, "HSE06-D3(BJ)": -2.7, "rev-vdW-DF2": -2.46, "RPBE": -1.6}, {"member": "(001)-2×1, at the two atoms of one dimer (bare Si and bare Si)", "r²SCAN+rVV10": -2.53, "CCSD(T) on a cluster": -2.57, "HSE06-D3(BJ)": -2.69, "rev-vdW-DF2": -2.32, "RPBE": -1.68, "ωB97M-V on a cluster": -2.62}, {"member": "(110), at two bonded surface atoms (bare Si and bare Si)", "r²SCAN+rVV10": -2.51, "HSE06-D3(BJ)": -2.64, "rev-vdW-DF2": -2.29, "RPBE": -1.68}, {"member": "(111), at two neighbouring top atoms (bare Si and bare Si)", "note": "Its own record lists a doubt.", "r²SCAN+rVV10": -2.61, "HSE06-D3(BJ)": -2.81, "rev-vdW-DF2": -2.63, "RPBE": -2.0}], "agreement": {"margin": 0.03, "all methods but RPBE and CCSD(T) on a cluster and ωB97M-V on a cluster": {"on_each_member's_sign": {"agree": 5, "disagree": 0}, "on_each_pair's_order": {"agree": 6, "disagree": 2, "too_close_to_tell": 2}}, "all methods": {"on_each_member's_sign": {"agree": 5, "disagree": 0}, "on_each_pair's_order": {"agree": 6, "disagree": 2, "too_close_to_tell": 2}}, "HSE06-D3(BJ) against r²SCAN+rVV10": {"on_each_member's_sign": {"agree": 5, "disagree": 0}, "on_each_pair's_order": {"agree": 6, "disagree": 1, "too_close_to_tell": 3}, "mean_difference": -0.184, "mean_absolute_difference_as_percent_of_the_mean_size": 7.2, "mean_absolute_difference_in_changes_between_members_as_percent_of_their_mean_size": 54.2}, "rev-vdW-DF2 against r²SCAN+rVV10": {"on_each_member's_sign": {"agree": 5, "disagree": 0}, "on_each_pair's_order": {"agree": 6, "disagree": 2, "too_close_to_tell": 2}, "mean_difference": 0.084, "mean_absolute_difference_as_percent_of_the_mean_size": 3.6, "mean_absolute_difference_in_changes_between_members_as_percent_of_their_mean_size": 143.7}, "RPBE against r²SCAN+rVV10": {"on_each_member's_sign": {"agree": 5, "disagree": 0}, "on_each_pair's_order": {"agree": 9, "disagree": 0, "too_close_to_tell": 1}, "mean_difference": 0.75, "mean_absolute_difference_as_percent_of_the_mean_size": 29.4, "mean_absolute_difference_in_changes_between_members_as_percent_of_their_mean_size": 158.3}}}]}